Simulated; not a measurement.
{"formula": "CeNi2Al3", "space_group": "P6/mmm", "property": "relaxed structure and ground state", "method": {"name": "revPBE+D3", "program": "dft", "in_general": "The crystal is relaxed with density functional theory in a plane-wave PAW code, using revPBE+D3, with spin. That is revPBE, a GGA functional, with the D3(BJ) correction for dispersion forces. DFT starts from a learned potential's guess (PET-MAD or PET-OMat) where that lies near the starting structure, and from the starting structure too where the guess goes far. A few collinear magnetic orders are tried wherever a moment survives, and the relaxation keeps the starting symmetry unless such an order lowers it. All this is at 0 K, for perfectly ordered crystals, without zero-point energy, spin–orbit coupling or a Hubbard U."}, "notes": ["Ce's 4f electrons are in the valence. Functionals often place such levels poorly, and we haven't tested revPBE+D3 on them."], "structure": {"cell": {"a": 5.194, "c": 3.99}, "sites": [["Ce", "1a", 0, 0, 0], ["Ni", "2c", "1/3", "2/3", 0], ["Al", "3g", 0.5, 0, 0.5]], "relaxed_in": "revPBE+D3", "starting_structure": "a calculated one from the Materials Project", "before_relaxation": {"space_group": "P6/mmm", "cell": {"a": 5.25, "c": 4.016}, "sites": [["Ce", "1a", 0, 0, 0], ["Ni", "2c", "1/3", "2/3", 0], ["Al", "3g", 0.5, 0, 0.5]]}}, "values": {"volume_Å3_per_atom": 15.54, "density_g_per_cm3": 6.03, "formation_energy_eV_per_atom": -0.571, "band_gap_eV": 0.0, "magnetic_order": "none"}, "notes_on_the_results": {"notes": ["Relaxed CeNi₂Al₃: space group P6/mmm, 6 atoms in the primitive cell, 15.54 Å³ per atom, 6.03 g/cm³", "Neighbours: Ce has 6 Ni at 3.00 Å and 12 Al at 3.27 Å. Ni has 6 Al at 2.50 Å, 3 Ce at 3.00 Å and 3 Ni at 3.00 Å. Al has 4 Ni at 2.50 Å, 4 Al at 2.60 Å and 4 Ce at 3.27 Å [icosahedron]. The shortest Ce–Ce distance is 3.99 Å.", "Formation energy: −0.571 eV per atom, from fcc Ce (space group Fm-3m), ferromagnetic fcc Ni (space group Fm-3m) and fcc Al (space group Fm-3m).", "Magnetism: no moments. No lower state came from starting with parallel or opposed spins.", "Band gap (revPBE+D3): none, so it is a metal. The density of states at the Fermi level, averaged over about 0.1 eV, is 0.80 per eV per atom."]}, "run_times": {"this_calculation": ["revPBE+D3 single point, 12 runs: from 2 s (6 atoms, 441 k-points, light settings) to 58 s (12 atoms, 240 k-points, spin-polarised, light settings) on 4 vCPUs (AMD EPYC), summing to 2.5 min.", "revPBE+D3 relaxation (6 atoms, 441 k-points, 5 steps): 12 s on 4 vCPUs (AMD EPYC).", "revPBE+D3 single point with band energies (6 atoms, 640 k-points, bands at 213 k-points): 6 s on 4 vCPUs (AMD EPYC).", "s-dftd3, D3 dispersion energies at several volumes (6 atoms): 1 s on 4 vCPUs (Intel Xeon).", "Together these used 11 vCPU-minutes."]}}